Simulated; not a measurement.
{"formula": "KAlF4", "space_group": "P4/mbm", "property": "effective masses", "method": {"name": "r²SCAN without spin–orbit coupling or phonons, as the bare bands' conductivity masses, averaged over each edge's carriers at 300 K", "program": "The DFT code and BoltzTraP2 26.3.1", "known_error": "We have no test on bands as narrow as its holes', whose masses depend strongly on the functional, and whose real carriers often hop as small polarons, while in our tests the electrons' masses of 12 semiconductors were 8% off HSE06's."}, "notes": ["A carrier's mass is the harmonic mean over directions.", "The distance to the next band is the least at one k-point, among the states within 0.1 eV of the edge.", "The remaining notes are on the crystal's structure and ground state.", "The gap of a halide in r²SCAN is typically 25 to 35% too narrow, by our tests."], "values": {"electron_mass_mₑ": 0.55, "electron_masses_by_direction_mₑ": {"in the ab plane": 0.55, "along c": 0.55}, "electron_density_of_states_mass_mₑ": 0.54, "effective_density_of_conduction_states_at_300_K_per_cm3": 1e+19, "conduction_bottom_at": "Γ", "distance_to_the_next_conduction_band_eV": 2.12, "hole_mass_mₑ": 7.2, "hole_masses_by_direction_mₑ": {"in the ab plane": 11, "along c": 4.4}, "hole_density_of_states_mass_mₑ": 18, "effective_density_of_valence_states_at_300_K_per_cm3": 1.8e+21, "valence_top_at": "M", "distance_to_the_next_valence_band_eV": 0.0}, "structure": {"cell": {"a": 5.023, "c": 6.17}, "sites": [["K", "2c", 0, 0.5, 0.5], ["Al", "2a", 0, 0, 0], ["F", "4e", 0, 0, 0.2866], ["F", "4g", 0.1942, 0.6942, 0]], "relaxed_in": "r²SCAN", "starting_structure": "a measured one from the Crystallography Open Database"}, "ground_state": {"method": "r²SCAN", "program": "dft", "energy_above_hull_meV_per_atom": 0, "magnetic_order": "none"}, "notes_on_the_results": {"notes": ["Two bands meet at the valence top."]}, "run_times": {"this_property": ["r²SCAN single point with band energies, 2 runs (12 atoms, 64 k-points): 3 s (bands at 1 k-point) and 6 s (bands at 45 k-points) on 4 vCPUs (AMD EPYC).", "r²SCAN single point with band energies, 4 runs (12 atoms, 64 k-points): from 7 s (bands at 237 k-points) to 8 s (bands at 320 k-points) on 16 vCPUs (AMD EPYC), summing to 30 s.", "BoltzTraP2, band interpolation and Boltzmann transport (12 atoms, 7 bands, 502 irreducible k-points): 6 s on 4 vCPUs (Intel Xeon).", "Together these used 9.0 vCPU-minutes."]}}